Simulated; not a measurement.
{"property": "adsorption energy", "adsorbate": "HfCl4", "adsorbate_name": "hafnium tetrachloride", "adsorbate_formula": "Cl4Hf", "surface": "bare monoclinic ZrO₂(001)", "series": ["Adsorption of the compounds MCl4 on bare monoclinic ZrO₂(001), changing the central atom M", "Adsorption of HfCl4 on monoclinic ZrO₂(001), changing how the surface is ended"], "definition": "The energy of the slab with one adsorbate, less those of the relaxed clean slab and the free adsorbate, so that a negative one means binding. It has no zero-point, thermal or spin–orbit term.", "method": "Plane-wave PAW DFT, with a dipole correction and Gaussian smearing of 0.01 eV, extrapolated to none. r²SCAN+rVV10 relaxed the slabs at a cutoff of 570 eV with the Γ point. rev-vdW-DF2, RPBE-D3, HSE06-D3 and ωB97M-V are self-consistent single points on those structures, at 510 eV (570 for ωB97M-V). D3 is the dftd3 library's, with zero damping for RPBE and Becke–Johnson damping for HSE06. The free adsorbate is in a box, at Γ. The DFT code's cutoffs are the middle of a smooth edge, and its single points have its search for lower electronic states. The slab's runs have no spin, and that with the adsorbate was tested for a magnetic state.", "slab": "The slab was cut from the bulk crystal, with 4 trilayers, of which the lowest is held. Its back is bare and relaxed. Its cell has 64 O and 32 Zr, and one adsorbate on one side, which is 0.93 per nm².", "search": "The learned potential PET-MAD with D3 and another learned potential proposed poses from 208 starts and 48 further moves. DFT took a few steps in 6 trials, and went on to relax 2. The search was for the whole molecule, and didn't look for its reactions, whose products may lie much lower. Starts were put in contact, so a barrier may lie between the gas and a structure here.", "known_errors": "Against 25 measured energies of small molecules on bare MgO, TiO₂ and ZnO, r²SCAN+rVV10 passed our check. It missed them by 0.12 eV on average (20% of their mean), always binding too strongly, and changes between like cases by 0.08 eV (23%). The other methods' errors in the energies were 9% in rev-vdW-DF2, 17% in RPBE-D3, 24% in HSE06-D3 and 19% in ωB97M-V. None of those adsorbates had Cl or Hf, so this case counts as unchecked. In 76 adsorptions of molecules on silicon and, less often, its oxide and nitride, mostly weak ones, the mean differences from our values corrected to CCSD(T) were 8% (0.05 eV) for r²SCAN+rVV10, 10% for rev-vdW-DF2, 12% for ωB97M-V, 15% for RPBE-D3 and 17% for HSE06-D3. In 70 random cases, two searches that were at least as thorough as this one differed by over 0.05 eV in five (by up to 1.2 eV, or about 50%), and in a sixth only one of them found a minimum with the molecule whole. So a lower structure is missed in a few per cent or more. In 25 cases, 1.3 to 2 times the area moved the energy by 0.02 eV on average (1%), and 0.19 at most. In 27 cases on nine crystalline faces, a slab half as thick again moved it by 0.01 eV on average (1%) and 0.08 at most, but on rutile TiO₂(110) the thickness moved it by up to 0.3 eV (12%).", "notes": ["The energies here count from a higher, metastable form."], "doubts": ["Some of these results are doubtful; see the notes after them."], "adsorption_energy_eV": {"r²SCAN+rVV10": -4.29, "rev-vdW-DF2": -3.61, "RPBE-D3": -2.93, "HSE06-D3": -4.67, "ωB97M-V": -4.61}, "agreement": "The 5 functionals agree on the sign. They span 1.74 eV, or 41% of r²SCAN+rVV10's value.", "in_r²SCAN+rVV10": {"geometry": {"about": "A bond here is a distance within 0.4 Å of the sum of two covalent radii, or 0.3 Å with H.", "binding": "Its Hf is bonded to 2 O of the surface; 2 of its Cl are each bonded to 1 Zr of the surface; 1 of its Cl is bonded to 2 Zr of the surface. Within the slab 2 Zr–O bonds opened and 1 Zr–O bond formed.", "bonds_to_the_surface": {"adsorbate Hf (which had bonds to 4 Cl) to surface O (which had bonds to 2 Zr)": {"ang": [1.97, 2.02], "bond_index_ICOBI": [0.81, 0.77]}, "adsorbate Cl (which had bonds to 1 Hf) to surface Zr (which had bonds to 5 O)": {"ang": [2.63, 2.66, 2.82], "bond_index_ICOBI": [0.46, 0.42, 0.29]}, "adsorbate Cl (which had bonds to 1 Hf) to surface Zr (which had bonds to 6 O)": {"ang": [2.97], "bond_index_ICOBI": [0.21]}}, "height_of_its_lowest_Cl_over_the_outermost_O_ang": 0.62, "its_most_changed_bonds_free_and_adsorbed_ang": {"Hf–Cl": [[2.3, 2.748], [2.3, 2.559], [2.3, 2.49], [2.3, 2.35]]}, "largest_move_in_the_slab_but_for_H_ang": {"O": 2.31}, "shortest_distance_to_its_periodic_images_ang": 5.83}, "parts_of_the_energy_eV": {"straining_the_slab": 2.56, "straining_the_adsorbate": 3.16, "between_its_periodic_images_without_the_slab": 0.0, "joining_the_two_in_those_shapes": -10.01}, "rVV10's_term_within_the_whole_eV": -0.65, "bader_charges_e": {"net_on_the_adsorbate's_atoms": -0.14, "at_its_closest_bonds_before_and_after": {"adsorbate Hf (which had bonds to 4 Cl)": [2.39, 2.54], "surface O (which had bonds to 2 Zr)": [-1.3, -1.3], "surface Zr (which had bonds to 5 O)": [2.61, 2.64], "adsorbate Cl (which had bonds to 1 Hf)": [-0.6, -0.65]}}, "dipole_of_the_free_adsorbate_debye": 0.01, "shift_of_the_vacuum_level_on_adsorption_eV": 0.91, "vibrations": {"about": "Harmonic and unscaled. The slab is fixed but for atoms bonded to the adsorbate (unless 6.5 or more times as heavy as their partner), so some modes are partly the slab's. The zero-point change is with all of it fixed. The adsorbed list has only modes with over 12% of their kinetic energy on the adsorbate, so it may lack the Hf–O stretching against the surface, in which mostly the slab's lighter atom moves. Modes against the surface are rough, and those under 100 cm⁻¹ aren't listed.", "free_per_cm": [398, 396, 396, 383, 103, 103, 103, 103, 103], "adsorbed_per_cm": [373, 364, 323, 307, 295, 290, 284, 256, 244, 234, 223, 214, 207, 186, 182, 171, 160, 141, 112, 101], "change_of_zero_point_energy_on_adsorption_eV": 0.04}, "other_relaxed_structures": [{"binding": "It is split into Cl3Hf (bonded to the surface's O and Zr) and Cl (bonded to the surface's Zr). Within the adsorbate 1 Hf–Cl bond opened. Within the slab 1 Zr–O bond opened and 1 Zr–O bond formed.", "energy_from_the_same_zero_eV": -4.15}], "structure": {"about": "In Å, from the slab's nearest atom, with z along the outward normal.", "cell_ang": [[10.255, 0.0, 0.0], [0.0, 10.464, 0.0], [0.0, 0.0, 31.0]], "adsorbate": ["Hf -0.74 1.37 1.22", "Cl 1.76 1.67 1.67", "Cl -0.96 0.77 3.48", "Cl -2.79 2.78 1.21", "Cl -2.77 -0.26 0.33"], "nearest_atoms_of_the_slab": ["O 0.00 0.00 0.00", "O -0.11 2.68 -0.18", "Zr 1.62 1.10 -0.89", "Zr -4.08 1.63 -1.02", "O -5.39 2.75 -0.19", "Zr -0.65 -1.43 -1.37", "O -4.52 -0.06 -2.22", "O -2.67 2.70 -1.89", "O 3.25 0.05 -0.58", "O -2.22 5.38 -0.49", "O -2.36 -2.49 -1.88", "Zr -1.15 3.97 -1.36", "O -4.93 -2.72 -0.27", "O -1.73 -0.33 -3.02", "O 2.43 2.71 -1.84", "Zr -5.95 -1.43 -1.44", "O 0.02 2.52 -2.88"]}}, "orbital_levels_from_the_vacuum_eV": {"about": "A thin slab's edges differ from a thick crystal's, and may be those of either face. An empty level within 1.2 eV of the vacuum is left out.", "r²SCAN+rVV10": {"clean_slab_over_the_whole_zone": {"highest_filled": -7.34, "lowest_empty": -3.36}, "free_adsorbate": {"highest_filled": -8.66, "lowest_empty": -2.77}, "with_the_adsorbate_on_the_mesh": {"highest_filled": -8.26, "lowest_empty": -4.26, "shares_of_those_on_the_adsorbate": [0.14, 0.0]}}, "HSE06": {"clean_slab_over_the_whole_zone": {"highest_filled": -8.05, "lowest_empty": -2.99}, "free_adsorbate": {"highest_filled": -9.29, "lowest_empty": -2.47}, "with_the_adsorbate_on_the_mesh": {"highest_filled": -8.89, "lowest_empty": -3.92, "shares_of_those_on_the_adsorbate": [0.88, 0.0]}}}, "notes_on_the_results": {"doubts": ["It counts as whole, but has 1 Hf–Cl bond stretched by over 18%, and so has gone part of the way to a reaction."]}, "runs_below": "They are those on the slab with its adsorbate, and any that ran out of memory. The references' had like inputs, and are left out with their warnings. The first steps were stopped after six on purpose, which the DFT code can call a failure.", "run_times": ["relaxations with a learned potential, and not DFT (101 atoms): 31 s on one shared H100.", "search for poses with the learned potential PET-MAD-S 1.6.0 and D3 (101 atoms): 736 s on 16 vCPUs (Intel Xeon).", "r²SCAN+rVV10 first steps from several poses in the DFT code, 2 runs (101 atoms): 189 to 348 s each on 8 vCPUs (AMD EPYC).", "r²SCAN+rVV10 relaxation, 2 runs (101 atoms): 82 to 140 s each on 8 vCPUs (AMD EPYC).", "r²SCAN+rVV10 forces at displaced structures, for vibrations, in the DFT code (101 atoms): 2,148 s on 8 vCPUs (AMD EPYC).", "r²SCAN+rVV10 single point, 2 runs (101 atoms): 215 to 259 s each on 8 vCPUs (AMD EPYC).", "rev-vdW-DF2 and RPBE single points (101 atoms): 55 s on 8 vCPUs (AMD EPYC).", "HSE06 single point (101 atoms): 18 s on one H100.", "ωB97M-V single point (101 atoms): 33 s on one H200."]}